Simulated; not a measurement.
{"material": "amorphous SiO₂/largely crystalline HfO₂ with an oxide layer of 50% Cs and 50% Nb", "family": "dipole layers between amorphous silica and largely crystalline hafnia", "design": {"dopant": "Cs", "codopant": "Nb", "share": 50}, "added_cations_1e14_per_cm2": {"Cs": 3.63, "Nb": 3.63}, "method": "Learned potentials made this structure. NEP89 quenched the two films, and PET-MAD relaxed them, and then, with every mass set to 25 u, melted the middle of the stack at 5000 K, held it at 3200 K for 4.5 ps, cooled it to 1400 K in 9 ps and then to 100 K, and relaxed it. r²SCAN at 500 eV (PAW, Γ point, dipole correction) then relaxed it for up to 12 steps, towards 0.12 eV/Å. Atoms tagged 0 stayed where the potentials put them, and those tagged 2 moved as one body. The undoped stacks' and crystalline oxides' values were calculated beforehand in the DFT code, with the same PAW files. A threshold shift is the vacuum step of a blank, which is the same stack with a layer of HfO₂, less this stack's.", "check_against_measurements": "This method missed its check: for six elements, differences between mean shifts were 0.32 V off, where 0.25 was allowed and predicting no change gives 0.44. That supports a large change's direction, and not its size. The other quantities are unchecked. No measured shift was compared for Cs. No measured shift was compared for Nb.", "limits": "There is no silicon channel, gate metal or fixed charge, and the layer was put at the interface by hand. The potentials have no explicit long-range electrostatics. PET-MAD's energies favour large dipoles more than r²SCAN's do, so it probably exaggerates differences between layers. The slab's free faces can set its gap. The melt's height is fixed by an assumed volume for each oxide, which the added thickness mostly repeats.", "note": "This is one small glass. Its step scatters from glass to glass by 0.6 to 1.2 V, depending on the layer, so only the mean of many is a prediction. A state's shares are as the DFT code divides it among the atoms, and another division would give other shares.", "zero_of_the_shifts": "The blank only adds HfO₂ to HfO₂, which should shift nothing, yet its vacuum step lies 0.26 ± 0.05 V from that of the stack with no layer, for an unknown cause. So the zero of these shifts is unsure by about that much, and those from the blank were mostly more negative than the measured ones.", "threshold_shift_of_all_cells_V": {"mean": -1.12, "standard_error": 0.103, "cells": 126, "mean_from_the_stack_with_no_layer": -0.86}, "r2SCAN": {"vacuum_step_hafnia_less_silica_eV": 1.071, "slab_gap_eV": 2.331, "highest_filled_state_shares": {"O": 0.95, "Si": 0.0, "Hf": 0.04, "Cs": 0.0, "Nb": 0.0}, "lowest_empty_state_shares": {"O": 0.54, "Si": 0.44, "Hf": 0.0, "Cs": 0.02, "Nb": 0.0}, "threshold_shift_V": -1.619, "largest_force_left_eV_per_angstrom": 0.045, "dopants": {"Cs": {"effective_coordination_number": 5.51, "oxygen_bond_angstrom": 3.078, "share_of_its_oxygens_on_Si": 0.63, "share_of_its_oxygens_on_Hf": 0.42}, "Nb": {"effective_coordination_number": 4.63, "oxygen_bond_angstrom": 1.924, "share_of_its_oxygens_on_Si": 0.11, "share_of_its_oxygens_on_Hf": 0.74}}, "Si_O_Si_bridges": 44, "oxygens_on_one_Si": 8, "O_O_bonds": 0}, "structure_from_the_learned_potentials": {"cell_angstrom": [10.5, 10.5, 30.0], "elements": "O O Si Si O O O O O Si O O O Si Si Si O O Si O Si O O Si O Si O Si O O O O O O O Si Si O Si O Si Si Si O O O Si Si O Si O O O O Si O O Si O O O O O O Si O O O O O Si O Hf O O O O Hf Hf Hf O O O O O Hf O Hf O Hf O O O O Hf Hf O O Hf O O O Hf Hf Hf O O O O Hf O O Hf O O Hf Hf O O O O O O O O Hf O Hf O O O O Hf O O O Hf Hf O Hf O O Hf O Cs Cs O Nb O O O O Nb O O O Cs Nb O O Nb O O Cs", "tags": "01011100010100111110101100111011011000000010000101000001101110110101001122121222111121212111222212121112122211222112112212211112111212212221121211111111111111111111", "positions_angstrom": [[4.548, 9.423, 6.265], [9.767, 3.592, 9.32], [1.286, 8.733, 8.874], [0.738, 2.962, 9.546], [3.076, 2.292, 13.572], [4.476, 10.296, 9.949], [8.358, 1.677, 8.436], [8.595, 7.397, 7.729], [8.01, 4.345, 7.541], [4.5, 7.297, 9.925], [7.079, 8.586, 5.776], [0.718, 1.995, 10.853], [4.397, 6.359, 8.652], [4.321, 5.8, 7.156], [5.195, 9.746, 11.347], [3.204, 1.189, 12.406], [8.372, 9.05, 9.702], [8.544, 5.534, 12.735], [9.116, 6.467, 11.63], [0.946, 1.65, 8.418], [7.813, 7.591, 9.178], [2.76, 8.645, 8.187], [6.012, 1.64, 9.684], [2.75, 2.66, 15.199], [8.089, 6.135, 5.55], [7.242, 4.876, 6.196], [6.828, 9.817, 11.645], [4.383, 1.435, 9.656], [4.442, 0.084, 12.545], [6.336, 0.711, 5.294], [6.703, 0.382, 16.494], [4.638, 8.181, 11.314], [6.229, 2.314, 7.333], [2.378, 8.469, 18.283], [1.437, 1.8, 15.671], [0.662, 1.818, 6.807], [0.393, 9.435, 6.2], [3.767, 2.085, 8.268], [6.037, 2.273, 5.735], [2.039, 2.406, 6.231], [8.977, 3.139, 8.005], [6.831, 1.205, 8.334], [0.662, 0.372, 11.172], [0.237, 0.528, 5.901], [6.647, 10.227, 7.713], [4.456, 2.57, 5.595], [3.451, 2.866, 6.85], [8.42, 9.401, 11.275], [1.895, 8.942, 5.758], [1.304, 6.12, 10.057], [9.952, 2.892, 6.722], [6.951, 3.549, 5.224], [3.434, 4.455, 7.132], [9.718, 8.455, 5.606], [8.378, 7.651, 6.142], [3.576, 1.976, 10.973], [1.534, 4.461, 9.677], [3.227, 8.516, 6.613], [9.585, 0.047, 11.544], [0.277, 6.177, 11.34], [1.794, 0.344, 12.358], [3.613, 6.975, 6.286], [2.302, 4.217, 15.411], [6.162, 7.656, 9.462], [6.135, 9.835, 6.215], [8.382, 6.435, 10.157], [0.512, 7.299, 9.051], [8.912, 8.093, 12.107], [0.296, 9.447, 7.813], [5.799, 5.492, 6.59], [3.006, 8.698, 16.766], [1.239, 9.717, 10.17], [1.57, 0.098, 23.246], [5.405, 8.853, 22.767], [9.211, 3.953, 20.804], [0.202, 0.102, 24.719], [4.041, 3.279, 20.43], [9.407, 1.848, 24.347], [1.57, 7.099, 23.245], [9.407, 8.847, 24.349], [10.305, 3.69, 17.256], [2.138, 2.695, 18.166], [1.986, 0.117, 21.039], [7.952, 9.158, 19.438], [5.45, 7.102, 24.725], [0.296, 8.482, 17.47], [8.262, 0.098, 24.775], [1.466, 4.887, 17.249], [2.682, 1.848, 22.963], [7.436, 5.322, 20.413], [1.545, 5.283, 19.235], [4.001, 1.128, 19.266], [0.203, 7.101, 24.72], [8.262, 3.599, 24.774], [4.154, 8.847, 24.35], [6.819, 7.099, 23.251], [0.757, 0.012, 17.672], [0.155, 5.354, 22.762], [9.138, 8.629, 20.88], [7.93, 1.849, 22.963], [4.042, 8.14, 20.362], [6.096, 2.667, 18.151], [3.564, 5.11, 20.05], [1.57, 3.599, 23.246], [2.173, 8.724, 20.307], [8.261, 7.098, 24.776], [5.45, 0.1, 24.724], [7.931, 5.35, 22.962], [1.601, 6.966, 21.174], [2.354, 1.982, 20.135], [7.933, 8.848, 22.963], [5.451, 3.6, 24.726], [4.154, 5.348, 24.352], [3.886, 7.383, 16.369], [6.03, 0.021, 18.798], [4.155, 1.847, 24.352], [4.886, 1.049, 17.331], [6.942, 7.314, 21.122], [0.156, 8.853, 22.763], [5.404, 5.353, 22.768], [9.206, 6.537, 20.533], [0.202, 3.6, 24.718], [3.01, 3.599, 24.774], [0.484, 6.537, 16.926], [8.923, 9.175, 17.029], [9.36, 1.876, 20.89], [6.168, 5.79, 16.339], [6.819, 0.098, 23.252], [3.558, 5.199, 18.009], [5.456, 5.617, 19.582], [9.23, 0.015, 21.41], [3.01, 0.098, 24.774], [0.221, 5.266, 20.704], [0.155, 1.853, 22.761], [2.683, 8.849, 22.959], [1.596, 3.663, 21.174], [9.406, 5.348, 24.348], [6.818, 3.599, 23.251], [5.404, 1.854, 22.768], [5.82, 1.851, 20.221], [5.905, 7.93, 18.297], [3.009, 7.098, 24.773], [5.882, 8.852, 20.198], [2.682, 5.349, 22.961], [7.048, 8.263, 14.906], [2.145, 7.192, 13.635], [6.696, 3.536, 21.114], [0.593, 1.795, 17.455], [0.319, 1.805, 19.588], [6.309, 0.13, 21.209], [7.688, 3.467, 15.899], [9.052, 1.488, 17.332], [7.905, 3.223, 17.606], [4.129, 2.303, 15.933], [2.815, 6.795, 10.402], [3.907, 10.002, 16.633], [5.859, 4.232, 13.919], [5.118, 6.41, 17.599], [1.634, 8.763, 15.913], [7.916, 1.624, 19.498], [7.859, 10.492, 17.92], [7.921, 4.853, 18.545], [0.17, 8.61, 19.561], [9.89, 3.306, 13.873]]}, "structure_after_r2SCAN": {"cell_angstrom": [10.5, 10.5, 30.0], "elements": "O O Si Si O O O O O Si O O O Si Si Si O O Si O Si O O Si O Si O Si O O O O O O O Si Si O Si O Si Si Si O O O Si Si O Si O O O O Si O O Si O O O O O O Si O O O O O Si O Hf O O O O Hf Hf Hf O O O O O Hf O Hf O Hf O O O O Hf Hf O O Hf O O O Hf Hf Hf O O O O Hf O O Hf O O Hf Hf O O O O O O O O Hf O Hf O O O O Hf O O O Hf Hf O Hf O O Hf O Cs Cs O Nb O O O O Nb O O O Cs Nb O O Nb O O Cs", "tags": "01011100010100111110101100111011011000000010000101000001101110110101001122121222111121212111222212121112122211222112112212211112111212212221121211111111111111111111", "positions_angstrom": [[4.548, 9.423, 6.265], [9.777, 3.589, 9.308], [1.286, 8.733, 8.874], [0.747, 2.96, 9.556], [3.403, 2.229, 13.49], [4.562, 10.231, 9.88], [8.358, 1.677, 8.436], [8.595, 7.397, 7.729], [8.01, 4.345, 7.541], [4.536, 7.26, 9.944], [7.079, 8.586, 5.776], [0.727, 1.987, 10.847], [4.397, 6.359, 8.652], [4.321, 5.8, 7.156], [5.278, 9.688, 11.297], [3.304, 1.112, 12.367], [8.432, 9.009, 9.692], [8.672, 5.473, 12.734], [9.2, 6.432, 11.634], [0.946, 1.65, 8.418], [7.857, 7.549, 9.206], [2.76, 8.645, 8.187], [6.016, 1.646, 9.674], [3.295, 2.398, 15.165], [8.089, 6.135, 5.55], [7.242, 4.876, 6.196], [6.897, 9.784, 11.59], [4.398, 1.372, 9.624], [4.519, 0.013, 12.468], [6.336, 0.711, 5.294], [7.371, 0.011, 16.347], [4.712, 8.135, 11.31], [6.229, 2.314, 7.333], [3.064, 8.127, 18.139], [1.981, 1.545, 15.589], [0.662, 1.818, 6.807], [0.393, 9.435, 6.2], [3.767, 2.085, 8.268], [6.037, 2.273, 5.735], [2.039, 2.406, 6.231], [8.977, 3.139, 8.005], [6.831, 1.205, 8.334], [0.708, 0.366, 11.191], [0.237, 0.528, 5.901], [6.647, 10.227, 7.713], [4.456, 2.57, 5.595], [3.451, 2.866, 6.85], [8.488, 9.368, 11.266], [1.895, 8.942, 5.758], [1.341, 6.12, 10.06], [9.952, 2.892, 6.722], [6.951, 3.549, 5.224], [3.434, 4.455, 7.132], [9.718, 8.455, 5.606], [8.378, 7.651, 6.142], [3.565, 1.886, 10.908], [1.55, 4.452, 9.664], [3.227, 8.516, 6.613], [9.639, 0.017, 11.545], [0.352, 6.167, 11.349], [1.846, 0.36, 12.361], [3.613, 6.975, 6.286], [2.938, 3.962, 15.407], [6.214, 7.581, 9.458], [6.135, 9.835, 6.215], [8.456, 6.386, 10.155], [0.512, 7.299, 9.051], [8.977, 8.051, 12.071], [0.296, 9.447, 7.813], [5.799, 5.492, 6.59], [3.691, 8.334, 16.624], [1.275, 9.729, 10.157], [2.281, -0.274, 23.102], [6.116, 8.48, 22.623], [9.916, 3.584, 20.643], [0.913, -0.271, 24.575], [4.755, 2.894, 20.322], [10.118, 1.475, 24.203], [2.28, 6.726, 23.101], [10.118, 8.474, 24.205], [10.904, 3.359, 17.27], [2.763, 2.396, 18.069], [2.712, -0.258, 20.895], [8.636, 8.815, 19.31], [6.161, 6.728, 24.581], [0.973, 8.12, 17.343], [8.973, -0.275, 24.631], [2.109, 4.524, 17.245], [3.393, 1.476, 22.819], [8.138, 4.955, 20.29], [2.25, 5.01, 19.158], [4.672, 0.795, 19.069], [0.914, 6.728, 24.576], [8.973, 3.226, 24.63], [4.865, 8.474, 24.206], [7.53, 6.726, 23.108], [1.452, -0.348, 17.52], [0.866, 4.981, 22.618], [9.824, 8.264, 20.746], [8.641, 1.476, 22.819], [4.728, 7.738, 20.192], [6.79, 2.284, 18.007], [4.265, 4.734, 19.97], [2.28, 3.226, 23.102], [2.865, 8.35, 20.169], [8.972, 6.725, 24.632], [6.161, -0.273, 24.58], [8.642, 4.977, 22.818], [2.285, 6.62, 21.051], [3.052, 1.614, 20.012], [8.644, 8.475, 22.819], [6.162, 3.227, 24.582], [4.865, 4.975, 24.208], [4.573, 7.017, 16.243], [6.691, -0.355, 18.644], [4.866, 1.474, 24.208], [5.561, 0.696, 17.168], [7.648, 6.957, 20.977], [0.866, 8.48, 22.619], [6.115, 4.98, 22.624], [9.903, 6.173, 20.375], [0.913, 3.227, 24.574], [3.72, 3.226, 24.63], [1.165, 6.172, 16.788], [9.606, 8.811, 16.899], [10.011, 1.501, 20.78], [6.796, 5.372, 16.237], [7.53, -0.275, 23.108], [4.244, 4.827, 17.928], [6.141, 5.247, 19.492], [9.907, -0.355, 21.304], [3.721, -0.275, 24.63], [0.907, 4.912, 20.593], [0.866, 1.48, 22.617], [3.394, 8.476, 22.815], [2.316, 3.307, 21.018], [10.117, 4.975, 24.204], [7.529, 3.226, 23.108], [6.114, 1.481, 22.624], [6.503, 1.486, 20.067], [6.62, 7.553, 18.162], [3.72, 6.725, 24.629], [6.566, 8.478, 20.063], [3.393, 4.976, 22.817], [7.563, 7.876, 14.914], [2.651, 6.521, 13.782], [7.428, 3.137, 20.961], [1.204, 1.427, 17.404], [0.996, 1.394, 19.492], [6.994, -0.236, 21.054], [8.367, 3.126, 15.792], [9.721, 1.114, 17.151], [8.612, 2.878, 17.499], [4.703, 1.925, 15.761], [2.854, 6.766, 10.396], [4.592, 9.639, 16.475], [6.387, 3.821, 13.904], [5.79, 6.029, 17.509], [2.316, 8.388, 15.765], [8.619, 1.236, 19.327], [8.524, 10.124, 17.789], [8.56, 4.515, 18.411], [0.859, 8.255, 19.421], [10.479, 3.423, 13.976]]}, "run_times": ["melt and quench of 2 cells with the learned potential PET-MAD, 64 runs (164 atoms): 2,175 to 7,073 s each on 4 vCPUs (AMD EPYC, Intel Xeon).", "r²SCAN relaxation, 127 runs (164 atoms): 113 to 1,420 s each on 16 vCPUs (AMD EPYC, Intel Xeon).", "HSE06 single point, 4 runs (164 atoms): 481 to 994 s each on 16 vCPUs (AMD EPYC, Intel Xeon)."]}